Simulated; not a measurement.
{"formula": "Sc4Ga5Si2", "space_group": "P2/m", "property": "orbital make-up of the electronic states", "method": {"name": "r²SCAN, with Löwdin's projections of the states", "program": "our DFT code", "known_error": "In our tests on 61 crystals, our DFT code and VASP agreed within 0.05 eV on a centre and 1 point on a share nine times in ten, but another choice of orbitals often changes a share by 10 to 60% of itself, and typically moves a centre by 0.1 eV, or by 0.3 for an early metal's d and 0.7 for a metal's p."}, "notes": ["Our DFT code projects the states on free atoms' orbitals, made orthogonal by Löwdin's method, and our own script averages over energy, so counts and shares are approximate.", "A shell's centre is the mean energy of the middle 80% of its filled states, over all its element's atoms, and its marks are the means around their 10% and 90% points. Its count includes its share of the bonds, so a formally empty shell has one too.", "Energies are from the Fermi level, and states are counted down to −17 eV. A shell may have gaps between its marks, so its centre is a mean and needn't be a level. Weight in a distant band can pull a mark far out, and the centre too.", "Densities of states are of both spins, and are converged to about 5%, except beside narrow peaks and in dips. Those at the Fermi level are averaged over about 0.1 eV, so beside a steep edge they take in its tail.", "The rest of the states lies in shells that aren't named, such as most elements' outer s, or in no orbital, as between the atoms. Most metals' empty p shells aren't projected on, so their neighbours' counts and shares take in part of that weight.", "The d shell of Sc is wide enough to take in part of the neighbours' states, so its weight in the filled states and at the Fermi level can be too high."], "values": {"filled_shells": {"Sc 3d": {"electrons_per_atom": 1.9, "centre_eV": -1.77, "lower_mark_eV": -6.1, "upper_mark_eV": -0.3}, "Ga 4s": {"electrons_per_atom": 1.1, "centre_eV": -6.53, "lower_mark_eV": -9.6, "upper_mark_eV": -1.9}, "Ga 4p": {"electrons_per_atom": 2.3, "centre_eV": -3.06, "lower_mark_eV": -7.9, "upper_mark_eV": -0.6}, "Si 3p": {"electrons_per_atom": 3.0, "centre_eV": -3.82, "lower_mark_eV": -7.9, "upper_mark_eV": -1.3}}, "states_at_the_fermi_level_per_eV_per_atom": 0.45, "mean_states_per_eV_per_atom_in_ranges_from_the_fermi_level": {"−1.5 to 0 eV": 0.55, "−0.3 to 0 eV": 0.51, "0 to 0.3 eV": 0.42, "0 to 1.5 eV": 0.41}, "shares_at_the_fermi_level_percent": {"Sc 3d": 55, "Ga 4p": 30, "Si 3p": 6, "Ga 4s": 5, "the rest": 4}, "states_at_the_fermi_level_per_eV_per_atom_of_its_element": {"Sc 3d": 0.69, "Ga 4s": 0.047, "Ga 4p": 0.29, "Si 3p": 0.15}}, "structure": {"cell": {"a": 6.627, "b": 3.909, "c": 7.74, "beta": 92.57}, "sites": [["Sc", "2m", 0.2617, 0, 0.5948], ["Sc", "2m", 0.2844, 0, 0.1353], ["Ga", "1b", 0, 0.5, 0], ["Ga", "2n", 0.0456, 0.5, 0.3384], ["Ga", "2n", 0.3637, 0.5, 0.8744], ["Si", "2n", 0.4163, 0.5, 0.3673]], "relaxed_in": "r²SCAN", "starting_structure": "a calculated one from the Alexandria database"}, "ground_state": {"method": "r²SCAN", "program": "our DFT code", "energy_above_hull_meV_per_atom": 70, "magnetic_order": "none"}, "notes_on_the_results": {"notes": ["Within 1.5 eV of the Fermi level the density of states, per eV and atom and averaged over about 0.1 eV, is highest (0.66) at −1.10 eV. Within 1.5 eV of the Fermi level it is lowest (0.31) at +0.70 eV."]}, "run_times": {"this_property": ["Our DFT code, r²SCAN single point with density of states (11 atoms, 270 k-points, 1,530-point k-mesh for the density of states): 38 s on 16 vCPUs (AMD EPYC)."]}}